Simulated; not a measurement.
{"formula": "Ni13In9", "space_group": "C2/m", "property": "relaxed structure and formation energy", "method": {"name": "r²SCAN", "program": "dft", "known_error": "On alloys and other crystals with few anions or none in our tests, it missed measured formation enthalpies by 0.05 eV per atom and volumes by 1.5% on average. Its competing phases and elements may have used one too. Put on one zero, their energies agreed within 0.13 meV per atom in nine of ten, but about one magnetic run in fifty ended in another state."}, "notes": ["A learned potential took the relaxation's first steps, and DFT finished it. No distortion of lower symmetry was looked for, except any that an order of spins or orbitals brings, so the crystal may be unstable against one.", "The hull is built from a list of measured and predicted phases of these elements, in the same method. Most of those were relaxed by a learned potential and then loosely by DFT, which in a few left the potential's cell as it was.", "In our tests the cohesive energies of 22 transition metals missed by 0.4 eV per atom on average, and a compound carries its elements' errors in proportion.", "The states at the Fermi level are averaged over about 0.1 eV.", "A label such as Ni1 counts that element's sites, in the structure's order.", "The formation energy is relative to ferromagnetic fcc Ni and tetragonal In.", "Our list of phases has no other structure of this formula, so none was compared."], "values": {"formation_energy_eV_per_atom": -0.126, "energy_above_hull_meV_per_atom": 56, "cohesive_energy_eV_per_atom": 3.86, "band_gap_eV": 0.0, "states_at_fermi_level_per_eV_per_atom": 0.52, "unenhanced_sommerfeld_coefficient_mJ_per_K2_per_mol_of_atoms": 1.22, "density_g_per_cm3": 9.35, "volume_Å3_per_atom": 14.49, "magnetic_order": "none", "dimensions_of_bonding": 3, "is_polar": false, "nearest_neighbours_Å": {"Ni–In": 2.51, "Ni–Ni": 2.6}, "neighbours": {"Ni1 and Ni2": "6 Ni at 2.60 to 2.77 Å and 6 In at 2.65 to 2.77 Å", "Ni3": "6 In (2 at 2.60, 2 at 2.66 and 2 at 2.67 Å) and 6 Ni (2 at 2.60, 2 at 2.75 and 2 at 2.87 Å)", "Ni4": "7 In at 2.60 to 3.19 Å and 6 Ni at 2.61 to 2.79 Å", "Ni5 and Ni6": "6 In at 2.51 to 2.73 Å and 5 Ni at 2.63 to 2.87 Å", "In1": "8 Ni (2 at 2.60, 4 at 2.62 and 2 at 2.66 Å) and 6 In at 3.13 Å", "In2": "8 Ni (7 at 2.61 to 2.66 and 1 at 3.19 Å) and 5 In at 2.97 to 3.39 Å", "In3": "10 Ni at 2.51 to 2.77 Å", "In4": "9 Ni at 2.60 to 2.96 Å and 2 In at 3.13 and 3.29 Å"}, "lowest_mixture_of_other_formulas": [{"formula": "NiIn", "space_group": "P6/mmm", "share_of_atoms": 0.818, "formation_energy_eV_per_atom": -0.222, "structure_is_from": "the Materials Project"}, {"formula": "Ni", "share_of_atoms": 0.182}], "energy_above_that_mixture_meV_per_atom": 56}, "structure": {"cell": {"a": 10.401, "b": 8.354, "c": 8.999, "beta": 125.36}, "sites": [["Ni", "2a", 0, 0, 0], ["Ni", "4f", 0.25, 0.25, 0.5], ["Ni", "4h", 0, 0.264, 0.5], ["Ni", "4i", 0.2601, 0, 0.0199], ["Ni", "4i", 0.4528, 0, 0.6764], ["Ni", "8j", 0.1946, 0.2579, 0.1595], ["In", "2b", 0, 0.5, 0], ["In", "4i", 0.1753, 0, 0.6177], ["In", "4i", 0.2903, 0, 0.3342], ["In", "8j", 0.0414, 0.2115, 0.8097]], "relaxed_in": "r²SCAN", "before_relaxation": {"source": "a calculated one from the Materials Project", "space_group": "C2/m", "cell": {"a": 10.399, "b": 8.361, "c": 8.994, "beta": 125.27}, "sites": [["Ni", "2a", 0, 0, 0], ["Ni", "4f", 0.25, 0.25, 0.5], ["Ni", "4h", 0, 0.2641, 0.5], ["Ni", "4i", 0.2597, 0, 0.0195], ["Ni", "4i", 0.4538, 0, 0.6763], ["Ni", "8j", 0.1952, 0.2583, 0.1599], ["In", "2b", 0, 0.5, 0], ["In", "4i", 0.1753, 0, 0.6172], ["In", "4i", 0.2894, 0, 0.334], ["In", "8j", 0.0411, 0.2115, 0.8097]]}}, "notes_on_the_results": {"notes": ["The relaxed crystal is itself among the listed phases, one from the Materials Project, and the Materials Project or the COD lists a sample in its space group.", "No lower state came from starting with parallel or opposed spins."]}, "run_times": {"relaxation_and_ground_state": ["r²SCAN single point (22 atoms, 32 k-points, spin-polarised): 41 s on 4 vCPUs (AMD EPYC).", "r²SCAN single point, 16 runs: from 11 s (22 atoms, 120 k-points, light settings) to 62 s (22 atoms, 120 k-points, spin-polarised, light settings) on 16 vCPUs (AMD EPYC), summing to 6.7 min.", "r²SCAN relaxation (22 atoms, 128 k-points, 5 steps): 24 s on 16 vCPUs (AMD EPYC).", "r²SCAN single point with band energies (22 atoms, 144 k-points, bands at 221 k-points): 41 s on 16 vCPUs (AMD EPYC).", "Together these used 2.1 vCPU-hours."]}}